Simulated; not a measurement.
{"formula": "Ni25Si9", "space_group": "P-3", "property": "plasma frequency and Fermi velocity", "method": {"name": "r²SCAN", "program": "The DFT code and BoltzTraP2 26.3.1", "known_error": "In our tests on 28 metals, its plasma frequencies missed the measured ones by 13% in the median and were mostly too high, most of all in the magnets Fe and FeSn, at 1.7 and 2.6 times the measured."}, "notes": ["BoltzTraP2 interpolated the bands from 2066 irreducible k-points. The sums over the Fermi surface are at 300 K, without spin–orbit coupling. The plasma frequency is Drude's, unscreened. All electrons are taken to have one mean free path λ, which isn't calculated. Correlations that make electrons heavier are left out."], "values": {"plasma_frequency_eV": 2.32, "rms_fermi_velocity_1e5_m_per_s": 1.99, "resistivity_times_mean_free_path_1e-16_ohm_m2": 19.6, "lowest_plasma_frequency_eV": 2.0, "highest_plasma_frequency_eV": 2.47, "resistivity_times_mean_free_path_along_best_axis_1e-16_ohm_m2": 17.7, "resistivity_times_mean_free_path_along_worst_axis_1e-16_ohm_m2": 25.2}, "structure": {"cell": {"a": 6.621, "c": 9.528}, "sites": [["Ni", "1a", 0, 0, 0], ["Ni", "2c", 0, 0, 0.2553], ["Ni", "2d", "1/3", "2/3", 0.1102], ["Ni", "2d", "1/3", "2/3", 0.7365], ["Ni", "6g", 0.0449, 0.3429, 0.5747], ["Ni", "6g", 0.0657, 0.6863, 0.9328], ["Ni", "6g", 0.0718, 0.4, 0.3119], ["Si", "1b", 0, 0, 0.5], ["Si", "2d", "1/3", "2/3", 0.4752], ["Si", "6g", 0.0078, 0.6711, 0.1775]], "relaxed_in": "r²SCAN", "starting_structure": "a calculated one from the Materials Project"}, "ground_state": {"method": "r²SCAN", "program": "dft", "energy_above_hull_meV_per_atom": 12, "magnetic_order": "none"}, "notes_on_the_results": {"notes": ["The plasma frequency is 2.47 eV in the ab plane and 2.00 along c, with a root mean square of 2.32. On their own k-mesh, these sums have 0.56 states per eV and atom at the Fermi level.", "The resistivity times λ is 17.7 × 10⁻¹⁶ Ω m² in the ab plane and 25.2 along c, with a harmonic mean of 19.6."]}, "run_times": {"this_property": ["r²SCAN single point with band energies, 16 runs (34 atoms, 150 k-points): from 21 s (bands at 38 k-points) to 1.9 min (bands at 320 k-points) on 16 vCPUs (AMD EPYC), summing to 21 min.", "BoltzTraP2, band interpolation and Boltzmann transport, 5 runs (34 atoms, 14 bands): from 4 s (38 irreducible k-points) to 26 s (2,066 irreducible k-points) on 4 vCPUs (AMD EPYC), summing to 45 s.", "Together these used 5.8 vCPU-hours."]}}